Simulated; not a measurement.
{"defect": "interstitial K", "place": "3.2 Å into the amorphous SiO₂ from interface 4, the lower (001) face of Si under SiO₂", "stack": "HfO₂/SiO₂ on Si(001) (model 2)", "series": ["an interstitial at one place by the interface (at atom O236) in a stack of HfO₂/SiO₂ on Si(001) (model 2), by its element"], "model": "The clean cell has 289 atoms and is 10.9 × 10.9 Å in the plane. It repeats 16 Å of Si, 6 Å of amorphous SiO₂, 11 Å of amorphous HfO₂ and 6 Å of amorphous SiO₂, with no vacuum. The cell is a periodic stack of 16 Å of Si(001), at its own r²SCAN lattice in the plane, and 11 Å of amorphous HfO₂, of about 9.3 g/cm³, with 6 Å of amorphous SiO₂ between them on each side. The channel's two faces have 24 Si–O and 4 Si–H bonds, and 2 Si–Si between their own atoms. The film has just enough oxygen to close every shell. The learned potentials NEP89 and PET-MAD melted the film and cooled it over about 160 ps, with restraints that kept the faces' chosen bonds, the layers and a small dipole, and kept it from crystallising. It was chosen from several such quenches for a clean gap and a weak field in the channel, in r²SCAN. r²SCAN made and undid 48 defects in it, to let it settle, and relaxed its atoms and its period. A real interface has many local structures, and this is only one model. The disorder of so small a cell leaves a built-in field of about 0.6 V/nm in the film, in HSE06, which shifts its levels with depth.", "method": "Plane-wave PAW DFT in our DFT code, with waves that fade out about a cutoff of 510 eV and end at 561, the one k-point (¼, ¼, ¼) and 0.01 eV of Gaussian smearing. The meta-GGA r²SCAN and the screened hybrid HSE06 each relaxed all the atoms, at a fixed lattice. The learned potential PET-MAD, which knows no charge, relaxed 70 starts near this site and proposed 18 forms. Rough neutral single points, and then the relaxed states' orbitals, suggested which charges could be stable with the Fermi level between about -1.6 and 2.7 eV on HSE06's scale below. No charge past ±4 was tried, nor past ±2 in a cell that differs from the clean one only by an O atom or an added H. r²SCAN relaxed the likeliest forms, and some that were built by rule, with the charge +1 or 0. In each charge that it held, it also relaxed any new form among the lowest two that another learned potential found from those forms and 32 or more distortions. That search had two rounds, whose starts and forms are counted together, repeats included. The second had more and other distortions, and handed up to twice as many forms to r²SCAN. HSE06 relaxed the lowest of them and further starts, with the charge +1 or 0. Each charge's lowest state was then solved again, in every functional, with a free spin and a search for lower electronic states. A charge counts only if it stays at the defect. Its periodic images are removed by this study's own solution of Komsa and Pasquarello's model, with a Gaussian charge and a fitted dipole between layers of calculated permittivity, lined up at the far atoms. As a check, HSE06 relaxed each state again in a cell of twice the area, without that search. A layer's band edges are calculated apart, in the same functional on a k-mesh, and lined up by the potential at its inner atoms. They are the bulk material's, and lack a thin layer's confinement, though a monolayer's are those of the lone sheet. A crystal's have r²SCAN's shift from spin–orbit coupling, which nothing else has, and a glass's lie in the tails of its bands. No energy has vibrations or temperature.", "known_errors": "Against 10 measured levels of dangling bonds at Si and SiC under SiO₂, HSE06 was 0.58 eV off on average (28% of the gap). That failed our check, as it did no better between like cases than predicting no change. On Si its +1/0 levels were on average 0.31 eV too low (28%), and its 0/−1 levels 0.13 eV too high (12%). On SiC those of a C adatom over a second-layer C, which may not be the measured centre, were 2.01 eV too high (62%). Against 46 measured levels of main-group defects in bulk crystals, placed in the middle of such stacks' channels, HSE06 gave a value for 43, and was 0.13 eV off on average (7% of the gap). That missed our marks, but beat predicting no change between like cases. Against 24 measured levels of transition metals placed likewise, HSE06 was 0.18 eV off on average (13% of the gap). That passed our check. Against 9 measured levels in insulators, which are less surely assigned, HSE06 gave a value for 7, and was 0.54 eV off on average (8% of the insulator's calculated gap), mostly too low. That missed our marks, but beat predicting no change between like cases. Against 36 measured valence offsets at insulators, HSE06 was 0.73 eV off on average (36% of their size), mostly too low. That missed our marks, but beat predicting no change between like cases. HSE06's isotropic hyperfine couplings were a median of 22% from 9 measured ones. That missed our marks, but beat predicting no change between like cases. This stack's HSE06 barrier for holes from Si into amorphous SiO₂, as a mean over its interfaces, is 0.63 eV (14%) under the median of 4 laboratories' measurements. This stack's HSE06 barrier for holes from amorphous HfO₂ into amorphous SiO₂, as a mean over its interfaces, is 0.32 eV (32%) under the median of 2 laboratories' measurements. This stack's HSE06 barrier for electrons from the valence edge of Si into amorphous SiO₂, as a mean over its interfaces, is 0.60 eV (14%) under the median of 2 laboratories' measurements. A 4×4 k-mesh moved r²SCAN's formation energies of seven defects by up to 0.03 eV (about 1%) in a stack on Si that is 12 Å wide, and a Si vacancy's by 0.18 eV (about 5%) in one of 11 Å. The search for forms had one round unless the method says two, and it can miss a lower one, above all in a glass. After one round, a harder search put some charge over 0.1 eV lower in r²SCAN in 18 of 70 random defects, by 0.55 eV on average (19% of those formation energies) and up to 1.3. After two, a third round did so in 8 of 50 others, by 0.47 eV on average (23% of those formation energies) and up to 1.0. A state with fewer than two unpaired electrons had our DFT code's light search for lower electronic states, and its standard one lowered none of 180 such states. In 139 defects, VASP's r²SCAN levels on the same structures differed by 0.02 eV on average (0.8% of the first layer's HSE06 gap).", "notes": ["None of the other charges that were tried gave HSE06 a deep level in that range. This cell can't show a shallow level.", "The defect may have further levels in its own layer's wider gap, since a charge whose orbital lies in the bands of Si can't be kept on it here."], "conventions": "Edges, levels and orbitals count from each functional's own valence edge of Si, where that layer comes nearest to the defect. A formation energy has the Fermi level there, and exchanges atoms with bcc K. A solid element has its r²SCAN structure, a dense k-mesh, and no spin unless it's Cr, Mn, Fe, Co or Ni. A hybrid's energy for a metal is a doubtful zero, as the program often warned there of an unstable state, and its search lowered Co and Ni by 0.1 to 0.3 eV an atom. Atoms keep their numbers in the clean stack. The near atoms' places count from the defect's centre, with z across the layers. Each is at its periodic image nearest that, so a bond may cross the cell's edge. An IAO charge is an atom's charge in our DFT code's intrinsic atomic orbitals.", "band_edges_eV": {"HSE06": {"Si": {"valence": 0.0, "conduction": 1.13}, "amorphous HfO₂": {"valence": -2.75, "conduction": 2.81}, "amorphous SiO₂": {"valence": -3.65, "conduction": 3.82}}, "HISS": {"Si": {"valence": 0.0, "conduction": 1.41}, "amorphous HfO₂": {"valence": -3.12, "conduction": 3.23}, "amorphous SiO₂": {"valence": -4.15, "conduction": 4.39}}, "TASK": {"Si": {"valence": 0.0, "conduction": 1.0}, "amorphous HfO₂": {"valence": -2.51, "conduction": 2.81}, "amorphous SiO₂": {"valence": -3.42, "conduction": 5.08}}, "r²SCAN": {"Si": {"valence": 0.0, "conduction": 0.76}, "amorphous HfO₂": {"valence": -2.27, "conduction": 2.17}, "amorphous SiO₂": {"valence": -3.07, "conduction": 3.29}}, "G₀W₀ from HSE06, in the bulk crystal, on HSE06's scale, with no like correction to the defect's levels": {"known_error": "G₀W₀'s edges aren't shown to be better than the hybrids'. It has no vertex terms or vibrations, its gap of Si is 1.41 eV, or 26% over the 1.12 measured at room temperature, and a start from r²SCAN made seven crystals' gaps 6 to 15% narrower.", "Si": {"valence": -0.55, "conduction": 0.86}}}, "lowest held charges as the Fermi level rises through the gap of Si": {"HSE06": ["+1"], "HISS": ["+1"], "TASK": ["+1"], "r²SCAN": ["+1"]}, "charge_states": [{"charge": "+1", "formation_energy_eV": {"HSE06": -2.82, "HISS": -3.11, "r²SCAN": -2.79}, "in_HSE06": {"net_spin_moment_mu_B": 0, "atoms": [{"atom": "K290", "bonds_angstrom": {"O115": 2.758, "O256": 2.852, "O167": 2.877, "O260": 2.906, "O157": 3.02}, "iao_charge": 0.9}], "new_bonds_angstrom": {"O115–K290": 2.76, "O157–K290": 3.02, "O167–K290": 2.88, "O256–K290": 2.85, "O260–K290": 2.91}, "largest_move_of_a_host_atom_angstrom": {"within 5 Å": 0.09, "beyond": 0.18}, "included_correction_for_periodic_images_eV": 0.05, "near_atoms_angstrom": {"K290": [0.0, 0.0, 0.0], "O115": [1.66, -0.68, 2.1], "O256": [1.04, 1.96, -1.79], "O167": [-2.29, -0.95, -1.45], "O260": [-0.01, 2.87, 0.47], "O157": [2.4, -1.82, -0.17], "O189": [-0.15, -2.21, -2.26], "O236": [-0.79, 0.32, -3.08], "Si130": [-1.3, -1.17, -2.78], "Si287": [0.91, 3.23, -0.82], "Si214": [2.91, -1.41, 1.32], "O112": [-1.51, 2.68, 2.44], "H114": [-1.28, -2.82, 2.56], "Si5": [1.63, -0.08, 3.7], "Hf198": [0.66, 1.58, -3.73], "Si286": [-3.8, -0.4, -1.59], "Si276": [-0.8, 3.8, 1.55]}}, "change of HSE06's formation energy in a cell of twice the area, eV": 0.02}], "charges_tried_and_not_held": {"HSE06": {"0": "an electron lay in the stack's own empty states, wholly or in part"}, "r²SCAN": {"0": "an electron lay in the stack's own empty states, wholly or in part"}}, "agreement_of_the_functionals": {"formation_energies_of_one_sign": "1 of 1"}, "run_times": ["r²SCAN relaxation in our DFT code (289 atoms): 183 s on 16 vCPUs (AMD EPYC).", "search of the defect's forms with the learned potential PET-MAD, 2 runs (290 atoms): 426 to 460 s each on 16 vCPUs (AMD EPYC, Intel Xeon).", "r²SCAN single point with a search for lower states in our DFT code (289 atoms): 187 s on 32 vCPUs (AMD EPYC).", "r²SCAN rough single points on the proposed forms in our DFT code, 6 runs (290 atoms): 69 to 389 s each on 16 vCPUs (AMD EPYC 9755, Intel Xeon 6975P-C).", "r²SCAN relaxation in our DFT code, 7 runs (290 atoms): 15 to 31 s each on one H100.", "relaxations with a learned potential, and not DFT, 2 runs (290 atoms): 11 to 20 s each on one shared H100.", "r²SCAN single point with a search for lower states in our DFT code (290 atoms): 20 s on one H100.", "HSE06 relaxation in our DFT code (289 atoms): 627 s on 32 vCPUs (AMD EPYC).", "HSE06 single point with a search for lower states in our DFT code (289 atoms): 73 s on one H200.", "HSE06 relaxation in our DFT code, 3 runs (290 to 579 atoms): 29 to 94 s each on one H100.", "HSE06 single point with a search for lower states in our DFT code (290 atoms): 77 s on one H100.", "HISS single point with a search for lower states in our DFT code (290 atoms): 95 s on one H100.", "HISS single point with a search for lower states in our DFT code (289 atoms): 122 s on one H200.", "TASK single point with a search for lower states in our DFT code (290 atoms): 21 s on one H100.", "TASK single point with a search for lower states in our DFT code (289 atoms): 224 s on 32 vCPUs (AMD EPYC).", "HSE06 relaxation in our DFT code (578 atoms): 91 s on one H200."]}